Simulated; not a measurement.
{"formula": "Rh2MnGe", "space_group": "Fm-3m", "property": "relaxed structure and ground state", "method": {"name": "B3LYP", "program": "dft", "in_general": "The crystal is relaxed with density functional theory in a plane-wave PAW code, using B3LYP, a hybrid functional that was fitted to molecules, with a fifth of exact exchange, with spin. DFT starts from a learned potential's guess (PET-MAD or PET-OMat) where that lies near the starting structure, and from the starting structure too where the guess goes far. A few collinear magnetic orders are tried wherever a moment survives, and the relaxation keeps the starting symmetry unless such an order lowers it. All this is at 0 K, for perfectly ordered crystals, without zero-point energy, spin–orbit coupling, a Hubbard U or long-range dispersion forces. Here r²SCAN relaxes each crystal first and searches its magnetic orders. B3LYP then relaxes it again on a coarser k-mesh, and its energy is corrected to the usual mesh by the change that r²SCAN shows between the two. In HSE06, where we tested it, that leaves an error of about 2 meV per atom in an insulator, and up to 20 in a metal. Where both functionals give a crystal no moments and a gap of over 0.15 eV, and r²SCAN shows that the coarser mesh displaces its structure, that is corrected in the same way.", "caveats": ["In a magnetic alloy or element, B3LYP has several states of the d orbitals, and one of lower symmetry may lie below this one. In our tests in HSE06 one did in four of eight such metals, by 0.04 to 0.21 eV per atom. Opposed spins can themselves lower the symmetry and reach such a state, so the difference between the two orders may be off by as much."]}, "notes": ["In a magnetic alloy or element, B3LYP has several states of the d orbitals, and one of lower symmetry may lie below this one. In our tests in HSE06 one did in four of eight such metals, by 0.04 to 0.21 eV per atom. Opposed spins can themselves lower the symmetry and reach such a state, so the difference between the two orders may be off by as much.", "B3LYP began from r²SCAN's result, and ran on a coarser k-mesh. Its energy is corrected to the usual mesh by the change that r²SCAN shows between the two, which in a metal leaves it uncertain by 5 to 20 meV per atom."], "structure": {"cell": {"a": 6.13}, "sites": [["Rh", "8c", 0.25, 0.25, 0.25], ["Mn", "4a", 0, 0, 0], ["Ge", "4b", 0.5, 0.5, 0.5]], "relaxed_in": "B3LYP", "starting_structure": "a calculated one from the Materials Project", "before_relaxation": {"space_group": "Fm-3m", "cell": {"a": 6.041}, "sites": [["Rh", "8c", 0.25, 0.25, 0.25], ["Mn", "4a", 0, 0, 0], ["Ge", "4b", 0.5, 0.5, 0.5]]}}, "values": {"volume_Å3_per_atom": 14.39, "density_g_per_cm3": 9.61, "formation_energy_eV_per_atom": -0.673, "band_gap_eV": 0.0, "magnetic_order": "ferromagnetic", "net_spin_moment_μB_per_formula_unit": 5.06, "largest_atomic_spin_moment_μB": 4.06}, "notes_on_the_results": {"notes": ["Relaxed Rh₂MnGe: space group Fm-3m, 4 atoms in the primitive cell, 14.39 Å³ per atom, 9.61 g/cm³", "Neighbours: Rh has 4 Ge at 2.65 Å, 4 Mn at 2.65 Å and 6 Rh at 3.06 Å. Mn has 8 Rh at 2.65 Å and 6 Ge at 3.06 Å. Ge has 8 Rh at 2.65 Å and 6 Mn at 3.06 Å.", "Formation energy: −0.673 eV per atom, from fcc Rh (space group Fm-3m), antiferromagnetic δ-Mn (space group Im-3m, not its usual form) and Ge (space group Fd-3m).", "Magnetism: ferromagnetic, with a net moment of 5.06 μB per formula unit (μ₀M = 1.024 T). The moments within atomic spheres, whose radii are about 0.4 of each atom's shortest bond and so grow with it, are Rh 0.51, Mn 4.06, Ge −0.03 μB. r²SCAN searched the magnetic orders from six collinear starts, and its best with opposed spins was then relaxed in B3LYP too. In B3LYP that lies 149 meV per Mn above parallel spins, give or take 80 on these k-meshes. In r²SCAN itself, the best order with opposed spins lies 150 meV per Mn above parallel spins.", "r²SCAN had relaxed the crystal to 13.75 Å³ per atom.", "Band gap (B3LYP): none, so it is a metal."]}, "run_times": {"this_calculation": ["r²SCAN single point, 11 runs (spin-polarised): from 4 s (4 atoms, 6×6×6 k-mesh) to 15 s (8 atoms, 256 k-points) on 4 vCPUs, summing to 1.8 min.", "r²SCAN single point (8 atoms, 864 k-points, spin-polarised): 21 s on 16 vCPUs (Intel Xeon).", "r²SCAN relaxation (4 atoms, 9×9×9 k-mesh, spin-polarised, 4 steps): 5 s on 4 vCPUs (AMD EPYC).", "r²SCAN relaxation, 4 runs (spin-polarised): from 6 s (4 atoms, 16×16×16 k-mesh, 5 steps) to 18 s (8 atoms, 384 k-points, 5 steps) on 16 vCPUs, summing to 45 s.", "r²SCAN single point (4 atoms, 8×8×8 k-mesh, spin-polarised, light settings): 4 s on 4 vCPUs (AMD EPYC).", "B3LYP single point, 4 runs (spin-polarised): from 61 s (4 atoms, 8×8×8 k-mesh) to 6.6 min (8 atoms, 256 k-points) on 16 vCPUs, summing to 15 min.", "B3LYP relaxation, 2 runs (spin-polarised): 2.9 min (4 atoms, 8×8×8 k-mesh, 5 steps) and 9.3 min (8 atoms, 256 k-points, 6 steps) on 16 vCPUs (AMD EPYC).", "Together these used 7.6 vCPU-hours."]}}